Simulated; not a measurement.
{"formula": "SrMg14CoO16", "space_group": "Pmmm", "property": "band gap", "method": {"name": "HSE06, without phonons or spin–orbit coupling", "program": "dft", "known_error": "In our tests on 44 magnetic insulators of 3d metals, HSE06 missed the measured gap, mostly an edge of absorption, by 0.7 eV on average, and was usually too wide."}, "notes": ["Excitations within a partly filled d shell can absorb light far below this gap.", "The remaining notes are on the crystal's structure and ground state.", "r²SCAN+U can choose the wrong magnetic order, or give one to a crystal that really has none."], "values": {"band_gap_eV": 4.46, "gap_type": null, "least_direct_gap_eV": null, "sizes_of_the_largest_moments_within_atomic_spheres_μB": {"Co": 2.53}}, "structure": {"cell": {"a": 4.344, "b": 8.541, "c": 8.575}, "sites": [["Sr", "1a", 0, 0, 0], ["Mg", "1c", 0, 0, 0.5], ["Mg", "1g", 0, 0.5, 0.5], ["Mg", "2o", 0.5, 0.2599, 0], ["Mg", "2p", 0.5, 0.2517, 0.5], ["Mg", "2s", 0.5, 0, 0.2598], ["Mg", "2t", 0.5, 0.5, 0.2507], ["Mg", "4u", 0, 0.2561, 0.2565], ["Co", "1e", 0, 0.5, 0], ["O", "1b", 0.5, 0, 0], ["O", "1d", 0.5, 0, 0.5], ["O", "1f", 0.5, 0.5, 0], ["O", "1h", 0.5, 0.5, 0.5], ["O", "2m", 0, 0.2706, 0], ["O", "2n", 0, 0.2537, 0.5], ["O", "2q", 0, 0, 0.2718], ["O", "2r", 0, 0.5, 0.2592], ["O", "4v", 0.5, 0.2504, 0.2496]], "relaxed_in": "r²SCAN+U (U = 2.3 eV on Co)", "starting_structure": "a calculated one from the Materials Project"}, "ground_state": {"method": "r²SCAN+U", "program": "dft", "energy_above_hull_meV_per_atom": 99, "band_gap_eV": 3.33, "magnetic_order": "antiferromagnetic"}, "notes_on_the_results": {"notes": ["Whether the gap is direct is left open, since the calculated cell, of 64 atoms, is nearly 32 copies of a smaller one, whose bands it folds together."]}, "run_times": {"this_property": ["HSE06 single point with band energies (64 atoms, 12 k-points, bands at 6 k-points, spin-polarised): 2.3 min on 32 vCPUs (AMD EPYC)."]}}